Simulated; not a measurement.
{"formula": "La7ScAl8O24", "space_group": "Pm-3m", "property": "band gap", "method": {"name": "HSE06, without phonons or spin–orbit coupling, but for the values that name the coupling", "program": "dft", "known_error": "In our tests on crystals other than halides to which it gave 4 to 6 eV, HSE06 missed 14 measured band gaps by 0.4 eV on average, nearly always too narrow, and 28 edges of absorption by as much, either way."}, "notes": ["Whether the gap is direct is left open, since the calculated cell is nearly 8 copies of a smaller one, whose bands it folds together."], "values": {"band_gap_eV": 4.13, "gap_type": null, "least_direct_gap_eV": null, "band_gap_with_spin_orbit_eV": 4.12}, "structure": {"cell": {"a": 7.533}, "sites": [["La", "1a", 0, 0, 0], ["La", "3c", 0, 0.5, 0.5], ["La", "3d", 0.5, 0, 0], ["Sc", "1b", 0.5, 0.5, 0.5], ["Al", "8g", 0.2524, 0.2524, 0.2524], ["O", "12i", 0, 0.2511, 0.2511], ["O", "12j", 0.5, 0.2544, 0.2544]], "relaxed_in": "r²SCAN", "starting_structure": "a calculated one from the Materials Project"}, "ground_state": {"method": "r²SCAN", "program": "dft", "energy_above_hull_meV_per_atom": 65, "band_gap_eV": 3.06, "magnetic_order": "none"}, "notes_on_the_results": {"notes": ["The gap with spin–orbit coupling is HSE06's, less the 0.01 eV that the coupling takes from the gap in r²SCAN on this structure."]}, "run_times": {"this_property": ["HSE06 single point with band energies (40 atoms, 3×3×3 k-mesh, bands at 3 k-points): 28 s on 16 vCPUs (AMD EPYC).", "r²SCAN+SOC single point with band energies (40 atoms, 3×3×3 k-mesh, with a search for the band edges over many further k-points): 24 s on 16 vCPUs (AMD EPYC).", "Together these used 14 vCPU-minutes.", "Of these, the runs added for a study of the band edges with spin–orbit coupling (methods run: r²SCAN+SOC) used 6.4 vCPU-minutes.", "A calculation may also rest on runs that weren't added for it."]}}